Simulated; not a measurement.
{"formula": "PbMn2SnO8", "space_group": "Cmmm", "property": "Mössbauer parameters", "of": {"nucleus": "119Sn"}, "method": {"name": "r²SCAN", "program": "dft", "known_error": "In our tests its isomer shifts missed 27 measured ones by 0.12 mm/s on average, and its splittings were typically a quarter off, and too large for tin(II)."}, "notes": ["The parameters are for atoms at rest. Velocities are for the γ ray of 23.87 keV. They are calculated without the U, on the structure and in the magnetic order that r²SCAN+U gave. The splitting has the sign of eQVzz, for the excited level's tabulated quadrupole moment Q of −132 mb (Stone, IAEA, INDC(NDS)-0833, 2021).", "The hyperfine field rests on the calculated magnetic order, leaves out its orbital and dipolar parts, and isn't given as a value. At Sb in Pd₂MnSb it was 15% too large (Phys. Rev. C 13, OSTI 7362589).", "The isomer shift is against CaSnO₃ or SnO₂, from the density at the nucleus by a straight line that is fitted to the measured shifts of 27 sites. How well it ranks similar crystals hasn't been tested.", "Spin–orbit coupling is left out, which can move the gradients at and beside Pb and Sn. In our tests it moved some heavy elements' by next to nothing, and Bi's in Bi₂Se₃ by over half.", "The gradients are those of the magnetic state, whose order, uneven filling of the orbitals or slight distortion can give a site a gradient or an asymmetry that the structure's symmetry forbids.", "The remaining notes are on the crystal's structure and ground state.", "In our tests on oxides, the gap in r²SCAN with a U missed measured ones by 0.5 eV on average, and was about as often too wide as too narrow.", "r²SCAN+U can choose the wrong magnetic order, or give one to a crystal that really has none."], "values": {"sites": {"Sn": {"isomer_shift_mm_per_s": 0.1, "quadrupole_splitting_mm_per_s": -0.57, "Vzz_1e21_V_per_m2": 6.86, "asymmetry": 0.13, "Vzz_axis": "along b (towards a neighbouring O)", "contact_hyperfine_field_T": null}}}, "structure": {"cell": {"a": 6.503, "b": 6.615, "c": 6.215}, "sites": [["Pb", "2a", 0, 0, 0], ["Mn", "4l", 0, 0.5, 0.2541], ["Sn", "2d", 0, 0, 0.5], ["O", "4i", 0, 0.3263, 0], ["O", "4j", 0, 0.3183, 0.5], ["O", "8o", 0.2103, 0, 0.2603]], "relaxed_in": "r²SCAN+U (U = 1.7 eV on Mn)", "starting_structure": "a calculated one from the Open Quantum Materials Database"}, "ground_state": {"method": "r²SCAN+U", "program": "dft", "energy_above_hull_meV_per_atom": 97, "magnetic_order": "antiferromagnetic"}, "notes_on_the_results": {"notes": ["At Sn the calculation gives a contact hyperfine field of zero.", "By Löwdin's projections, Sn's valence shell holds 0.80 s and 1.45 p electrons, of which the p orbital along the axis of Vzz holds 0.49 electrons, and the two across it 0.48 each on average. These counts move charge from anions to cations, so they compare only between sites with like neighbours, and to about 0.03 electron. In our tests an imbalance of under 0.2 electron followed the gradient poorly. In a few test crystals an s electron was worth about +3.6 mm/s of shift, and a p electron −0.4."]}, "run_times": {"this_property": ["r²SCAN single point (24 atoms, 36 k-points, spin-polarised): 23 s on 4 vCPUs (Intel Xeon).", "r²SCAN single point (24 atoms, 140 k-points, spin-polarised): 42 s on 16 vCPUs (Intel Xeon).", "r²SCAN single point with electric field gradients (24 atoms, 140 k-points, spin-polarised): 34 s on 16 vCPUs (Intel Xeon).", "r²SCAN single point (24 atoms, 140 k-points, spin-polarised): 27 s on 16 vCPUs (Intel Xeon).", "Together these used 29 vCPU-minutes."]}}